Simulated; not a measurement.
{"formula": "Cs2AgBiBr6", "space_group": "Fm-3m", "property": "phonon spectrum", "method": {"name": "harmonic phonons by finite displacements in r²SCAN+rVV10", "program": "Our DFT code for the forces and phonopy 4.13 for the interpolation, with our own scripts for the force constants and sums", "known_error": "In our tests of r²SCAN, 11 of 136 crystals with a measured structure had an imaginary mode, and in 7 crystals whose lowest mode was at 20i to 73i cm⁻¹, VASP's lay within 9 cm⁻¹ of it."}, "notes": ["The force constants are from frozen waves at 6 distinct wavevectors, on a superlattice that is at least 22 Å across.", "The LO–TO splitting is from Born charges and ε∞ found by perturbation theory in our DFT code with r²SCAN.", "The zone's boundary is listed only where a wave doubles the cell.", "The dispersion's lines are in the reciprocal axes of the conventional cell, and run from Γ up to the wave that doubles the primitive cell. A point with * is interpolated, which is least sure for the lowest branches, and can make a real mode imaginary. At ζ = 0 the longitudinal modes have their shift for that direction.", "A negative frequency is an imaginary one.", "The vibrations are calculated without spin–orbit coupling, which can shift them with such heavy atoms.", "The remaining notes are on the crystal's structure and ground state.", "r²SCAN+rVV10 puts Cu's and Ag's filled d levels too high, so such a compound's gap is typically 1 to 2 eV too narrow, and can close.", "With spin–orbit coupling a gap in r²SCAN+rVV10 is usually too narrow, so it needn't be nearer the real one than the gap without."], "caution": "Some of these results are doubtful; see the notes after them.", "structure": {"cell": {"a": 11.236}, "sites": [["Cs", "8c", 0.25, 0.25, 0.25], ["Ag", "4a", 0, 0, 0], ["Bi", "4b", 0.5, 0.5, 0.5], ["Br", "24e", 0.2472, 0, 0]], "relaxed_in": "r²SCAN+rVV10", "starting_structure": "a calculated one from the Materials Project"}, "values": {"has_imaginary_modes": true, "most_imaginary_frequency_cm-1": -15, "most_imaginary_at": "Γ", "highest_frequency_cm-1": 187, "optical_frequencies_at_gamma_cm-1": [-15, -15, -15, 38, 38, 38, 38, 38, 38, 46, 46, 46, 55, 55, 55, 71, 71, 71, 103, 103, 103, 141, 141, 149, 149, 149, 182], "frequencies_at_zone_boundary_cm-1": {"X": [-12, 28, 28, 32, 32, 35, 38, 38, 39, 47, 47, 48, 48, 48, 50, 54, 54, 56, 56, 57, 74, 103, 103, 104, 142, 148, 148, 148, 164, 175], "L": [26, 26, 28, 28, 29, 34, 37, 39, 39, 39, 39, 41, 56, 56, 56, 64, 64, 66, 66, 69, 78, 78, 81, 84, 117, 117, 162, 162, 179, 187]}, "dispersion_cm-1": {"(ζ, 0, 0)": {"ζ = 0": [-15, -15, -15, 0, 0, 0, 38, 38, 38, 38, 38, 40, 46, 46, 46, 55, 55, 68, 71, 71, 71, 103, 103, 103, 141, 141, 149, 149, 182, 183], "ζ = 1/2": [-13, 18, 18, 23, 23, 35, 36, 37, 37, 39, 39, 47, 48, 48, 55, 55, 56, 66, 66, 73, 73, 79, 103, 103, 142, 146, 149, 149, 174, 181], "ζ = 1": [-12, 28, 28, 32, 32, 35, 38, 38, 39, 47, 47, 48, 48, 48, 50, 54, 54, 56, 56, 57, 74, 103, 103, 104, 142, 148, 148, 148, 164, 175]}, "(ζ, ζ, 0)": {"ζ = 0": [-15, -15, -15, 0, 0, 0, 38, 38, 38, 38, 38, 40, 46, 46, 46, 55, 55, 68, 71, 71, 71, 103, 103, 103, 141, 141, 149, 149, 182, 183], "ζ = 1/2": [23, 23, 25, 26, 30, 36, 37, 38, 39, 39, 40, 47, 48, 50, 55, 57, 66, 66, 66, 68, 78, 79, 80, 103, 117, 145, 148, 162, 177, 182], "ζ = 1": [-12, 28, 28, 32, 32, 35, 38, 38, 39, 47, 47, 48, 48, 48, 50, 54, 54, 56, 56, 57, 74, 103, 103, 104, 142, 148, 148, 148, 164, 175]}, "(ζ, ζ, ζ)": {"ζ = 0": [-15, -15, -15, 0, 0, 0, 38, 38, 38, 38, 38, 40, 46, 46, 46, 55, 55, 68, 71, 71, 71, 103, 103, 103, 141, 141, 149, 149, 182, 183], "ζ = 1/4*": [12, 13, 13, 18, 18, 32, 37, 37, 37, 42, 43, 43, 45, 49, 49, 57, 57, 69, 69, 70, 72, 93, 93, 97, 132, 132, 155, 155, 180, 186], "ζ = 1/2": [26, 26, 28, 28, 29, 34, 37, 39, 39, 39, 39, 41, 56, 56, 56, 64, 64, 66, 66, 69, 78, 78, 81, 84, 117, 117, 162, 162, 179, 187]}}, "density_of_states": {"bin_width_cm-1": 10, "percent_of_modes": [1, 3, 8, 20, 13, 11, 10, 5, 3, 4, 3, 1, 2, 2, 3, 4, 1, 4, 2], "percent_imaginary": 0.8}, "mean_frequency_cm-1": null, "zero_point_energy_meV_per_atom": null, "vibrational_entropy_J_per_K_mol_atoms": null, "isochoric_heat_capacity_J_per_K_mol_atoms": null}, "measured": ["The measured highest Raman-active phonon that isn't an LO mode is 177 cm⁻¹, by Raman spectroscopy, on a single crystal (Pistor et al., Scripta Materialia, 2020).", "A measured frequency includes anharmonicity, which a harmonic one leaves out, and a mode that the measurement doesn't see can lie higher.", "Measured: highest zone-centre phonon 177.3 cm⁻¹ (single crystal, multi-wavelength Raman spectroscopy).", "Measured: highest zone-centre phonon 175 cm⁻¹ (single crystal, Raman spectroscopy at 532 nm)."], "ground_state": {"method": "r²SCAN+rVV10", "program": "our DFT code", "energy_above_hull_meV_per_atom": 0, "magnetic_order": "none"}, "notes_on_the_results": {"notes": ["There are imaginary modes at 3 of the 6 wavevectors that were calculated. The lowest calculated mode is 15i cm⁻¹ at Γ. It has 100% of its kinetic energy on Br. Br moves furthest. So the crystal would probably distort at 0 K, unless zero-point motion prevents it. Heat can make such a structure stable, which harmonic phonons can't show.", "The optical frequencies at Γ are without the shift of the longitudinal modes, which takes none above the highest.", "The sums over the modes don't count as values, since they need every mode to be real. With every imaginary mode, which is 0.8% of all, taken as a real one of the same size, the sums over the zone give a mean frequency of 71 cm⁻¹, a zero-point energy of 13.3 meV per atom, and at 298 K an entropy of 57.0 and a heat capacity of 24.6 J/(K·mol of atoms). The lowest gap in the spectrum runs from 104 to 117 cm⁻¹."]}, "run_times": {"this_property": ["Our DFT code, r²SCAN+rVV10 single point (10 atoms, 4×4×4 k-mesh): 12 s on 4 vCPUs (AMD EPYC).", "Our DFT code, r²SCAN+rVV10 single point, 24 runs: from 10 s (10 atoms, 4×4×4 k-mesh) to 65 s (40 atoms, 16 k-points) on 16 vCPUs (AMD EPYC), summing to 13 min.", "Our DFT code, r²SCAN DFPT permittivity and Born charges with their ground state (10 atoms, 4×4×4 k-mesh, further k-points of its own for the field's response): 14 s on 16 vCPUs (AMD EPYC).", "phonopy, phonon spectrum and thermal properties from given force constants (10 atoms): 2 s on 4 vCPUs (AMD EPYC).", "phonopy, phonon density of states from given force constants (10 atoms): 3 s on 4 vCPUs (AMD EPYC).", "phonopy, phonon dispersion from given force constants (10 atoms): 2 s on 4 vCPUs (AMD EPYC).", "Together these used 3.6 vCPU-hours."]}}